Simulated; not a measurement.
{"series": "Ions by the loss of Cl from RuF₃₋ₙClₙ, in the gas", "what_changes": "the number of F ligands that Cl replaces, n", "about": "These values are gathered from the members' own records, and the series may have further members that aren't given here. A pair of members is compared in the methods that have both. The methods disagree on it if two put it in opposite orders, each by more than any stated margin, and it's otherwise too close to tell if one is within that margin. Signs are counted likewise. A percentage is null where the mean size is within the margin. Agreement between methods doesn't show that they're right.", "quantities": [{"quantity": "the threshold at 0 K of dissociative attachment, with the electron on what is lost, in eV", "methods_and_checks": ["A threshold is the least energy that an electron has to bring for the parts at rest, with no barrier or resonance calculated, and a negative one means that the step gives out energy. Single points in PySCF, in a triple-zeta basis with diffuse functions (quadruple zeta for CCSD(T)), on ωB97X-D3(BJ) structures, with a shared spin–orbit shift and, unless the value is vertical, zero-point energy. A member may never have been made. Each ion has the lowest form that any start reached. Other isomers weren't searched for, and may lie lower. Thresholds of attachment aren't checked against measurements."], "members": [{"member": "e⁻ + RuF2Cl → RuF2 + Cl⁻", "ωB97M-V": -1.16, "PBE0-D3(BJ)": -1.0, "r²SCAN-D4": -0.81, "B2GP-PLYP-D3(BJ)": -1.13, "CCSD(T)": -1.18}, {"member": "e⁻ + RuFCl2 → RuFCl + Cl⁻", "note": "In B2GP-PLYP-D3(BJ), RuFCl2 slid away from the electronic state that it started in.", "ωB97M-V": -1.24, "PBE0-D3(BJ)": -1.06, "r²SCAN-D4": -0.77, "B2GP-PLYP-D3(BJ)": -1.19, "CCSD(T)": -1.2}, {"member": "e⁻ + RuCl3 → RuCl2 + Cl⁻", "ωB97M-V": -1.29, "PBE0-D3(BJ)": -1.08, "r²SCAN-D4": -0.78, "B2GP-PLYP-D3(BJ)": -1.09, "CCSD(T)": -1.19}], "agreement": {"margin": 0.05, "all methods": {"on_each_member's_sign": {"agree": 3, "disagree": 0}, "on_each_pair's_order": {"agree": 0, "disagree": 0, "too_close_to_tell": 3}}, "PBE0-D3(BJ) against ωB97M-V": {"on_each_member's_sign": {"agree": 3, "disagree": 0}, "on_each_pair's_order": {"agree": 2, "disagree": 0, "too_close_to_tell": 1}, "mean_difference": 0.183, "mean_absolute_difference_as_percent_of_the_mean_size": 14.9, "mean_absolute_difference_in_changes_between_members_as_percent_of_their_mean_size": 38.5}, "r²SCAN-D4 against ωB97M-V": {"on_each_member's_sign": {"agree": 3, "disagree": 0}, "on_each_pair's_order": {"agree": 0, "disagree": 0, "too_close_to_tell": 3}, "mean_difference": 0.443, "mean_absolute_difference_as_percent_of_the_mean_size": 36.0, "mean_absolute_difference_in_changes_between_members_as_percent_of_their_mean_size": 123.1}, "B2GP-PLYP-D3(BJ) against ωB97M-V": {"on_each_member's_sign": {"agree": 3, "disagree": 0}, "on_each_pair's_order": {"agree": 1, "disagree": 0, "too_close_to_tell": 2}, "mean_difference": 0.0933, "mean_absolute_difference_as_percent_of_the_mean_size": 7.6, "mean_absolute_difference_in_changes_between_members_as_percent_of_their_mean_size": 130.8}, "CCSD(T) against ωB97M-V": {"on_each_member's_sign": {"agree": 3, "disagree": 0}, "on_each_pair's_order": {"agree": 0, "disagree": 0, "too_close_to_tell": 3}, "mean_difference": 0.04, "mean_absolute_difference_as_percent_of_the_mean_size": 4.3, "mean_absolute_difference_in_changes_between_members_as_percent_of_their_mean_size": 92.3}}}, {"quantity": "the threshold at 0 K of dissociative ionisation, in eV", "methods_and_checks": ["A threshold is the least energy that an electron has to bring for the parts at rest, with no barrier or resonance calculated, and a negative one means that the step gives out energy. Single points in PySCF, in a triple-zeta basis with diffuse functions (quadruple zeta for CCSD(T)), on ωB97X-D3(BJ) structures, with a shared spin–orbit shift and, unless the value is vertical, zero-point energy. A member may never have been made. Each ion has the lowest form that any start reached. Other isomers weren't searched for, and may lie lower. The check that follows covers only the members that are marked as within it. On 16 measured thresholds of dissociative ionisation (of halomethanes, three hydrides and three carbonyls), ωB97M-V is off by a mean of 0.25 eV (2.1%), which passes the limit of 3% that was set beforehand, as do its trends."], "members": [{"member": "e⁻ + RuF2Cl → RuF2⁺ + Cl + 2 e⁻", "ωB97M-V": 12.72, "PBE0-D3(BJ)": 12.83, "r²SCAN-D4": 12.97, "B2GP-PLYP-D3(BJ)": 12.78, "CCSD(T)": 12.84}, {"member": "e⁻ + RuFCl2 → RuFCl⁺ + Cl + 2 e⁻", "note": "In B2GP-PLYP-D3(BJ), RuFCl2 slid away from the electronic state that it started in.", "ωB97M-V": 12.44, "PBE0-D3(BJ)": 12.47, "r²SCAN-D4": 12.6, "B2GP-PLYP-D3(BJ)": 12.38, "CCSD(T)": 12.48}, {"member": "e⁻ + RuCl3 → RuCl2⁺ + Cl + 2 e⁻", "ωB97M-V": 12.07, "PBE0-D3(BJ)": 12.09, "r²SCAN-D4": 12.22, "B2GP-PLYP-D3(BJ)": 12.06, "CCSD(T)": 12.11}], "agreement": {"margin": 0.05, "all methods": {"on_each_member's_sign": {"agree": 3, "disagree": 0}, "on_each_pair's_order": {"agree": 3, "disagree": 0}}, "PBE0-D3(BJ) against ωB97M-V": {"on_each_member's_sign": {"agree": 3, "disagree": 0}, "on_each_pair's_order": {"agree": 3, "disagree": 0}, "mean_difference": 0.0533, "mean_absolute_difference_as_percent_of_the_mean_size": 0.4, "mean_absolute_difference_in_changes_between_members_as_percent_of_their_mean_size": 13.8}, "r²SCAN-D4 against ωB97M-V": {"on_each_member's_sign": {"agree": 3, "disagree": 0}, "on_each_pair's_order": {"agree": 3, "disagree": 0}, "mean_difference": 0.187, "mean_absolute_difference_as_percent_of_the_mean_size": 1.5, "mean_absolute_difference_in_changes_between_members_as_percent_of_their_mean_size": 15.4}, "B2GP-PLYP-D3(BJ) against ωB97M-V": {"on_each_member's_sign": {"agree": 3, "disagree": 0}, "on_each_pair's_order": {"agree": 3, "disagree": 0}, "mean_difference": -0.00333, "mean_absolute_difference_as_percent_of_the_mean_size": 0.3, "mean_absolute_difference_in_changes_between_members_as_percent_of_their_mean_size": 18.5}, "CCSD(T) against ωB97M-V": {"on_each_member's_sign": {"agree": 3, "disagree": 0}, "on_each_pair's_order": {"agree": 3, "disagree": 0}, "mean_difference": 0.0667, "mean_absolute_difference_as_percent_of_the_mean_size": 0.5, "mean_absolute_difference_in_changes_between_members_as_percent_of_their_mean_size": 12.3}}}, {"quantity": "the threshold at 0 K of dissociative attachment, with the electron on what remains, in eV", "methods_and_checks": ["A threshold is the least energy that an electron has to bring for the parts at rest, with no barrier or resonance calculated, and a negative one means that the step gives out energy. Single points in PySCF, in a triple-zeta basis with diffuse functions (quadruple zeta for CCSD(T)), on ωB97X-D3(BJ) structures, with a shared spin–orbit shift and, unless the value is vertical, zero-point energy. A member may never have been made. Each ion has the lowest form that any start reached. Other isomers weren't searched for, and may lie lower. Thresholds of attachment aren't checked against measurements."], "members": [{"member": "e⁻ + RuF2Cl → RuF2⁻ + Cl", "ωB97M-V": 0.41, "PBE0-D3(BJ)": 0.7, "r²SCAN-D4": 0.88, "B2GP-PLYP-D3(BJ)": 0.38, "CCSD(T)": 0.34}, {"member": "e⁻ + RuFCl2 → RuFCl⁻ + Cl", "note": "In B2GP-PLYP-D3(BJ), RuFCl2 slid away from the electronic state that it started in.", "ωB97M-V": -0.02, "PBE0-D3(BJ)": 0.32, "r²SCAN-D4": 0.64, "B2GP-PLYP-D3(BJ)": -0.01, "CCSD(T)": 0.0}, {"member": "e⁻ + RuCl3 → RuCl2⁻ + Cl", "ωB97M-V": -0.45, "PBE0-D3(BJ)": -0.03, "r²SCAN-D4": 0.32, "B2GP-PLYP-D3(BJ)": -0.26, "CCSD(T)": -0.32}], "agreement": {"margin": 0.05, "all methods": {"on_each_member's_sign": {"agree": 1, "disagree": 1, "too_close_to_tell": 1}, "on_each_pair's_order": {"agree": 3, "disagree": 0}}, "PBE0-D3(BJ) against ωB97M-V": {"on_each_member's_sign": {"agree": 1, "disagree": 0, "too_close_to_tell": 2}, "on_each_pair's_order": {"agree": 3, "disagree": 0}, "mean_difference": 0.35, "mean_absolute_difference_as_percent_of_the_mean_size": 119.3, "mean_absolute_difference_in_changes_between_members_as_percent_of_their_mean_size": 15.1}, "r²SCAN-D4 against ωB97M-V": {"on_each_member's_sign": {"agree": 1, "disagree": 1, "too_close_to_tell": 1}, "on_each_pair's_order": {"agree": 3, "disagree": 0}, "mean_difference": 0.633, "mean_absolute_difference_as_percent_of_the_mean_size": 215.9, "mean_absolute_difference_in_changes_between_members_as_percent_of_their_mean_size": 34.9}, "B2GP-PLYP-D3(BJ) against ωB97M-V": {"on_each_member's_sign": {"agree": 2, "disagree": 0, "too_close_to_tell": 1}, "on_each_pair's_order": {"agree": 3, "disagree": 0}, "mean_difference": 0.0567, "mean_absolute_difference_as_percent_of_the_mean_size": 26.1, "mean_absolute_difference_in_changes_between_members_as_percent_of_their_mean_size": 25.6}, "CCSD(T) against ωB97M-V": {"on_each_member's_sign": {"agree": 2, "disagree": 0, "too_close_to_tell": 1}, "on_each_pair's_order": {"agree": 3, "disagree": 0}, "mean_difference": 0.0267, "mean_absolute_difference_as_percent_of_the_mean_size": 25.0, "mean_absolute_difference_in_changes_between_members_as_percent_of_their_mean_size": 23.3}}}]}